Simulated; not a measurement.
{"formula": "MnS2O6F2", "space_group": "P-3", "property": "band gap", "method": {"name": "HSE06, without phonons or spin–orbit coupling", "program": "dft", "known_error": "We have no test on such salts of divalent manganese, and in our tests on ten ionic halides without moments, to which it gave 4 to 6 eV, HSE06 was 1.1 to 2.6 eV narrower than the measured band gap."}, "notes": ["Whether the gap is direct is judged in the zone of the magnetic cell, which is twice as large as the crystal's primitive cell and folds its bands.", "Excitations within a partly filled d shell can absorb light far below this gap.", "The remaining notes are on the crystal's structure and ground state.", "r²SCAN+U+rVV10 can choose the wrong magnetic order, or give one to a crystal that really has none."], "values": {"band_gap_eV": 6.39, "gap_type": "indirect", "least_direct_gap_eV": 6.49, "sizes_of_the_largest_moments_within_atomic_spheres_μB": {"Mn": 4.31}}, "structure": {"cell": {"a": 5.104, "c": 6.683}, "sites": [["Mn", "1a", 0, 0, 0], ["S", "2d", "1/3", "2/3", 0.2391], ["O", "6g", 0.0769, 0.3755, 0.188], ["F", "2d", "1/3", "2/3", 0.4723]], "relaxed_in": "r²SCAN+U+rVV10 (U = 1.7 eV on Mn)", "starting_structure": "a guess, made by putting other elements into another crystal's structure, and relaxing or resizing it with learned potentials"}, "ground_state": {"method": "r²SCAN+U+rVV10", "program": "dft", "energy_above_hull_meV_per_atom": 0, "band_gap_eV": 5.17, "magnetic_order": "antiferromagnetic"}, "run_times": {"this_property": ["HSE06 single point with band energies (22 atoms, 24 k-points, bands at 5 k-points, spin-polarised): 41 s on 16 vCPUs (AMD EPYC)."]}}